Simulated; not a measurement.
{"material": "amorphous Zr₀.₇Lu₀.₃O₁.₈₅ on GaN", "family": "amorphous insulators on GaN and silicon carbide", "design": {"channel": "GaN", "host": "Zr", "guest": "Lu", "share": 0.3, "nitrogen": 0}, "what": "one periodic stack of amorphous Zr₀.₇Lu₀.₃O₁.₈₅ and GaN(0001), with two interfaces", "formula": "Ga120Lu12Zr28H18N120O83", "method": "Quenched from the melt with the learned potential PET-MAD, and partly relaxed in r²SCAN with the channel's inner planes held. The barriers use this stack's line-up, HSE06 edges for the channel, and dielectric-dependent PBE0 edges for the vibrating glass. The channel is two mirrored halves, whose backs are capped with hydrogen and face each other across a gap.", "check_against_measurements": {"summary": "Barriers for holes were compared with 18 photoemission values from three groups, mostly of simple oxides on GaN. A change of insulator within one group's values was 0.63 eV off, against 1.03 eV for predicting no change, but among the metal oxides alone it was hardly better than predicting no change. Barriers for electrons failed the same check (1.6 eV off, no better than no change), and oxynitrides, the interface's own dipole and the other properties are unchecked.", "properties": {"barrier for holes": {"bar": "missed, with an error in a change of 0.63 eV, where 0.5 was allowed and predicting no change gives 1.03", "least_change_taken_as_resolved": "0.65 eV"}}, "failed": {"barrier for electrons": "an error in a change of 1.63 eV, against a bar of 0.50 and 1.60 for predicting no change"}}, "known_limit": "Against 12 measured cases on GaN and SiC, ten of this method's conduction edges were within about 0.8 eV, as often high as low. MgO's was about 3 eV too low, and that of an oxide of Al and Ti 1.5 eV too high. So a change in the barrier for electrons between insulators was no better than predicting none.", "caveats": ["By our own rule, a cell is partly crystallised if its cations' strongest Bragg peak is over half a perfect crystal's. Glassy ones have 0.15 to 0.4 of it, and some lie between.", "The hybrid's gaps of these glasses can miss those of real films by about 2 eV either way. Silica's is 9.9 eV against a measured 8.9 (Afanas'ev and Stesmans, 2000), and MgO's barriers on GaN are 2.3 eV for holes and 0.1 for electrons, against a measured 1.2 and 2.8 (Supardan and colleagues, 2019)."], "against_photoemission": "This very pair wasn't compared. In the check's ZrO₂ on GaN, the insulator's conduction edge over the channel's valence edge is 0.32 eV below one group's measured value, and the barrier for holes is 0.75 eV above one group's measured value. This design may miss by another amount.", "quench_ps": 13.8, "partly_crystallised": false, "strongest_bragg_peak_of_the_cations": 0.295, "barriers_ev": {"electrons": 1.161, "holes": 1.333}, "r2scan_gap_at_one_k_point_ev": 2.347, "largest_force_left_ev_angstrom": 0.078, "structure_from_learned_potential": {"lattice_angstrom": [[9.567, 5.524, 0.0], [-9.567, 5.524, 0.0], [0.0, 0.0, 45.529]], "sites_fractional": [["Ga", 0.003, 0.5024, 0.6147], ["Ga", 0.1695, 0.834, 0.6148], ["Ga", 0.0054, 0.0045, 0.6181], ["Ga", 0.1695, 0.3381, 0.6129], ["Ga", 0.3353, 0.6699, 0.6187], ["Ga", 0.3353, 0.1665, 0.6155], ["Ga", 0.5101, 0.5013, 0.6178], ["Ga", 0.6683, 0.8357, 0.6193], ["Ga", 0.5072, 0.0063, 0.6174], ["Ga", 0.6727, 0.3372, 0.6118], ["Ga", 0.8402, 0.6784, 0.6152], ["Ga", 0.8382, 0.1685, 0.6133], ["N", 0.1728, 0.669, 0.6017], ["N", 0.3389, 0.0007, 0.6021], ["N", 0.1684, 0.1684, 0.6018], ["N", 0.3432, 0.5066, 0.6036], ["N", 0.5026, 0.8353, 0.6041], ["N", 0.5014, 0.3339, 0.6018], ["N", 0.6685, 0.6711, 0.6028], ["N", 0.8359, 0.9977, 0.6031], ["N", 0.6711, 0.1686, 0.6006], ["N", 0.8393, 0.5102, 0.6011], ["N", 0.0061, 0.8415, 0.6018], ["N", 0.0021, 0.3366, 0.6001], ["Ga", 0.1683, 0.6671, 0.5592], ["Ga", 0.3346, 1.0, 0.5594], ["Ga", 0.1662, 0.1658, 0.5591], ["Ga", 0.3358, 0.5023, 0.5599], ["Ga", 0.5004, 0.8333, 0.5605], ["Ga", 0.4992, 0.3337, 0.5589], ["Ga", 0.6664, 0.6675, 0.5598], ["Ga", 0.8334, 0.9982, 0.5597], ["Ga", 0.6665, 0.1658, 0.5583], ["Ga", 0.8349, 0.5023, 0.5586], ["Ga", 0.0008, 0.8348, 0.5591], ["Ga", 0.0, 0.3339, 0.5581], ["N", 0.0, 0.5, 0.5452], ["N", 0.1667, 0.8333, 0.5452], ["N", 0.0, 0.0, 0.5452], ["N", 0.1667, 0.3333, 0.5452], ["N", 0.3333, 0.6667, 0.5452], ["N", 0.3333, 0.1667, 0.5452], ["N", 0.5, 0.5, 0.5452], ["N", 0.6667, 0.8333, 0.5452], ["N", 0.5, 0.0, 0.5452], ["N", 0.6667, 0.3333, 0.5452], ["N", 0.8333, 0.6667, 0.5452], ["N", 0.8333, 0.1667, 0.5452], ["Ga", 0.0, 0.5, 0.5022], ["Ga", 0.1667, 0.8333, 0.5022], ["Ga", 0.0, 0.0, 0.5022], ["Ga", 0.1667, 0.3333, 0.5022], ["Ga", 0.3333, 0.6667, 0.5022], ["Ga", 0.3333, 0.1667, 0.5022], ["Ga", 0.5, 0.5, 0.5022], ["Ga", 0.6667, 0.8333, 0.5022], ["Ga", 0.5, 0.0, 0.5022], ["Ga", 0.6667, 0.3333, 0.5022], ["Ga", 0.8333, 0.6667, 0.5022], ["Ga", 0.8333, 0.1667, 0.5022], ["N", 0.1667, 0.6667, 0.4881], ["N", 0.3333, 1.0, 0.4881], ["N", 0.1667, 0.1667, 0.4881], ["N", 0.3333, 0.5, 0.4881], ["N", 0.5, 0.8333, 0.4881], ["N", 0.5, 0.3333, 0.4881], ["N", 0.6667, 0.6667, 0.4881], ["N", 0.8333, 1.0, 0.4881], ["N", 0.6667, 0.1667, 0.4881], ["N", 0.8333, 0.5, 0.4881], ["N", 0.0, 0.8333, 0.4881], ["N", 1.0, 0.3333, 0.4881], ["Ga", 0.1667, 0.6667, 0.4451], ["Ga", 0.3333, 1.0, 0.4451], ["Ga", 0.1667, 0.1667, 0.4451], ["Ga", 0.3333, 0.5, 0.4451], ["Ga", 0.5, 0.8333, 0.4451], ["Ga", 0.5, 0.3333, 0.4451], ["Ga", 0.6667, 0.6667, 0.4451], ["Ga", 0.8333, 1.0, 0.4451], ["Ga", 0.6667, 0.1667, 0.4451], ["Ga", 0.8333, 0.5, 0.4451], ["Ga", 0.0, 0.8333, 0.4451], ["Ga", 1.0, 0.3333, 0.4451], ["N", 0.0, 0.5, 0.4311], ["N", 0.1667, 0.8333, 0.4311], ["N", 0.0, 0.0, 0.4311], ["N", 0.1667, 0.3333, 0.4311], ["N", 0.3333, 0.6667, 0.4311], ["N", 0.3333, 0.1667, 0.4311], ["N", 0.5, 0.5, 0.4311], ["N", 0.6667, 0.8333, 0.4311], ["N", 0.5, 0.0, 0.4311], ["N", 0.6667, 0.3333, 0.4311], ["N", 0.8333, 0.6667, 0.4311], ["N", 0.8333, 0.1667, 0.4311], ["Ga", 0.0, 0.5, 0.3881], ["Ga", 0.1667, 0.8333, 0.3881], ["Ga", 0.0, 0.0, 0.3881], ["Ga", 0.1667, 0.3333, 0.3881], ["Ga", 0.3333, 0.6667, 0.3881], ["Ga", 0.3333, 0.1667, 0.3881], ["Ga", 0.5, 0.5, 0.3881], ["Ga", 0.6667, 0.8333, 0.3881], ["Ga", 0.5, 0.0, 0.3881], ["Ga", 0.6667, 0.3333, 0.3881], ["Ga", 0.8333, 0.6667, 0.3881], ["Ga", 0.8333, 0.1667, 0.3881], ["N", 0.1667, 0.6667, 0.374], ["N", 0.3333, 1.0, 0.374], ["N", 0.1667, 0.1667, 0.374], ["N", 0.3333, 0.5, 0.374], ["N", 0.5, 0.8333, 0.374], ["N", 0.5, 0.3333, 0.374], ["N", 0.6667, 0.6667, 0.374], ["N", 0.8333, 1.0, 0.374], ["N", 0.6667, 0.1667, 0.374], ["N", 0.8333, 0.5, 0.374], ["N", 0.0, 0.8333, 0.374], ["N", 1.0, 0.3333, 0.374], ["H", 0.3333, 1.0, 0.3516], ["H", 0.1667, 0.1667, 0.3516], ["H", 0.3333, 0.5, 0.3516], ["H", 0.5, 0.8333, 0.3516], ["H", 0.6667, 0.6667, 0.3516], ["H", 0.6667, 0.1667, 0.3516], ["H", 0.8333, 0.5, 0.3516], ["H", 0.0, 0.8333, 0.3516], ["H", 1.0, 0.3333, 0.3516], ["Ga", 0.9978, 0.4959, 0.0008], ["Ga", 0.1681, 0.8326, 0.9999], ["Ga", 0.0003, 0.9977, 0.0009], ["Ga", 0.1663, 0.3301, 0.9988], ["Ga", 0.3342, 0.6665, 0.9991], ["Ga", 0.3307, 0.164, 0.0004], ["Ga", 0.4969, 0.4989, 0.0011], ["Ga", 0.6678, 0.8339, 0.9997], ["Ga", 0.5011, 0.9995, 0.9987], ["Ga", 0.6618, 0.3309, 0.0005], ["Ga", 0.8298, 0.6654, 0.0016], ["Ga", 0.8352, 0.1661, 0.0012], ["N", 0.1659, 0.6645, 0.0134], ["N", 0.3336, 0.9985, 0.0137], ["N", 0.1659, 0.1651, 0.0144], ["N", 0.3314, 0.5002, 0.014], ["N", 0.4996, 0.8327, 0.0135], ["N", 0.4969, 0.3315, 0.0144], ["N", 0.6641, 0.6656, 0.0145], ["N", 0.834, 0.9986, 0.0146], ["N", 0.6654, 0.1656, 0.0137], ["N", 0.8306, 0.4965, 0.014], ["N", 0.0011, 0.831, 0.0143], ["N", 0.0013, 0.3331, 0.0146], ["Ga", 0.167, 0.6665, 0.0567], ["Ga", 0.3337, 0.9999, 0.0567], ["Ga", 0.1667, 0.167, 0.057], ["Ga", 0.3327, 0.5001, 0.0567], ["Ga", 0.4999, 0.8332, 0.0565], ["Ga", 0.4996, 0.3331, 0.0572], ["Ga", 0.6662, 0.6668, 0.0572], ["Ga", 0.8334, 0.9996, 0.0571], ["Ga", 0.6662, 0.1662, 0.0568], ["Ga", 0.833, 0.4992, 0.0571], ["Ga", 0.0007, 0.8334, 0.0571], ["Ga", 0.0007, 0.3334, 0.0571], ["N", 0.0, 0.5, 0.0711], ["N", 0.1667, 0.8333, 0.0711], ["N", 0.0, 0.0, 0.0711], ["N", 0.1667, 0.3333, 0.0711], ["N", 0.3333, 0.6667, 0.0711], ["N", 0.3333, 0.1667, 0.0711], ["N", 0.5, 0.5, 0.0711], ["N", 0.6667, 0.8333, 0.0711], ["N", 0.5, 0.0, 0.0711], ["N", 0.6667, 0.3333, 0.0711], ["N", 0.8333, 0.6667, 0.0711], ["N", 0.8333, 0.1667, 0.0711], ["Ga", 0.0, 0.5, 0.1141], ["Ga", 0.1667, 0.8333, 0.1141], ["Ga", 0.0, 0.0, 0.1141], ["Ga", 0.1667, 0.3333, 0.1141], ["Ga", 0.3333, 0.6667, 0.1141], ["Ga", 0.3333, 0.1667, 0.1141], ["Ga", 0.5, 0.5, 0.1141], ["Ga", 0.6667, 0.8333, 0.1141], ["Ga", 0.5, 0.0, 0.1141], ["Ga", 0.6667, 0.3333, 0.1141], ["Ga", 0.8333, 0.6667, 0.1141], ["Ga", 0.8333, 0.1667, 0.1141], ["N", 0.1667, 0.6667, 0.1281], ["N", 0.3333, 1.0, 0.1281], ["N", 0.1667, 0.1667, 0.1281], ["N", 0.3333, 0.5, 0.1281], ["N", 0.5, 0.8333, 0.1281], ["N", 0.5, 0.3333, 0.1281], ["N", 0.6667, 0.6667, 0.1281], ["N", 0.8333, 1.0, 0.1281], ["N", 0.6667, 0.1667, 0.1281], ["N", 0.8333, 0.5, 0.1281], ["N", 0.0, 0.8333, 0.1281], ["N", 1.0, 0.3333, 0.1281], ["Ga", 0.1667, 0.6667, 0.1711], ["Ga", 0.3333, 1.0, 0.1711], ["Ga", 0.1667, 0.1667, 0.1711], ["Ga", 0.3333, 0.5, 0.1711], ["Ga", 0.5, 0.8333, 0.1711], ["Ga", 0.5, 0.3333, 0.1711], ["Ga", 0.6667, 0.6667, 0.1711], ["Ga", 0.8333, 1.0, 0.1711], ["Ga", 0.6667, 0.1667, 0.1711], ["Ga", 0.8333, 0.5, 0.1711], ["Ga", 0.0, 0.8333, 0.1711], ["Ga", 1.0, 0.3333, 0.1711], ["N", 0.0, 0.5, 0.1852], ["N", 0.1667, 0.8333, 0.1852], ["N", 0.0, 0.0, 0.1852], ["N", 0.1667, 0.3333, 0.1852], ["N", 0.3333, 0.6667, 0.1852], ["N", 0.3333, 0.1667, 0.1852], ["N", 0.5, 0.5, 0.1852], ["N", 0.6667, 0.8333, 0.1852], ["N", 0.5, 0.0, 0.1852], ["N", 0.6667, 0.3333, 0.1852], ["N", 0.8333, 0.6667, 0.1852], ["N", 0.8333, 0.1667, 0.1852], ["Ga", 0.0, 0.5, 0.2282], ["Ga", 0.1667, 0.8333, 0.2282], ["Ga", 0.0, 0.0, 0.2282], ["Ga", 0.1667, 0.3333, 0.2282], ["Ga", 0.3333, 0.6667, 0.2282], ["Ga", 0.3333, 0.1667, 0.2282], ["Ga", 0.5, 0.5, 0.2282], ["Ga", 0.6667, 0.8333, 0.2282], ["Ga", 0.5, 0.0, 0.2282], ["Ga", 0.6667, 0.3333, 0.2282], ["Ga", 0.8333, 0.6667, 0.2282], ["Ga", 0.8333, 0.1667, 0.2282], ["N", 0.1667, 0.6667, 0.2422], ["N", 0.3333, 1.0, 0.2422], ["N", 0.1667, 0.1667, 0.2422], ["N", 0.3333, 0.5, 0.2422], ["N", 0.5, 0.8333, 0.2422], ["N", 0.5, 0.3333, 0.2422], ["N", 0.6667, 0.6667, 0.2422], ["N", 0.8333, 1.0, 0.2422], ["N", 0.6667, 0.1667, 0.2422], ["N", 0.8333, 0.5, 0.2422], ["N", 0.0, 0.8333, 0.2422], ["N", 1.0, 0.3333, 0.2422], ["H", 0.3333, 1.0, 0.2646], ["H", 0.1667, 0.1667, 0.2646], ["H", 0.3333, 0.5, 0.2646], ["H", 0.5, 0.8333, 0.2646], ["H", 0.6667, 0.6667, 0.2646], ["H", 0.6667, 0.1667, 0.2646], ["H", 0.8333, 0.5, 0.2646], ["H", 0.0, 0.8333, 0.2646], ["H", 1.0, 0.3333, 0.2646], ["O", 0.8756, 0.4875, 0.7507], ["O", 0.4586, 0.7733, 0.9048], ["O", 0.5202, 0.4167, 0.7402], ["O", 0.7641, 0.6947, 0.767], ["Zr", 0.4322, 0.931, 0.818], ["O", 0.1873, 0.9689, 0.8519], ["Zr", 0.3097, 0.6455, 0.7532], ["Zr", 0.5881, 0.6321, 0.743], ["O", 0.8828, 0.2426, 0.8142], ["O", 0.3395, 0.7454, 0.7953], ["O", 0.8331, 0.6629, 0.9614], ["O", 0.8534, 0.1734, 0.6537], ["O", 0.4913, 0.4911, 0.9602], ["O", 0.3067, 0.2467, 0.8502], ["Zr", 0.7303, 0.5179, 0.6782], ["O", 0.6623, 0.8386, 0.7224], ["Zr", 0.0225, 0.2096, 0.6819], ["Zr", 0.9785, 0.3769, 0.7433], ["O", 0.6979, 0.3496, 0.6516], ["O", 0.3132, 0.2282, 0.9062], ["O", 0.6674, 0.8405, 0.6611], ["O", 0.0098, 0.0107, 0.6609], ["O", 0.306, 0.1087, 0.7171], ["Lu", 0.5565, 0.6723, 0.9306], ["Zr", 0.3534, 0.8467, 0.9319], ["O", 0.2934, 0.2929, 0.7954], ["O", 0.301, 0.4887, 0.8997], ["Zr", 0.3896, 0.1395, 0.8746], ["Lu", 0.2996, 0.273, 0.7452], ["Zr", 0.308, 0.9639, 0.745], ["O", 0.4357, 0.5801, 0.7749], ["O", 0.2781, 0.8695, 0.7022], ["O", 0.6907, 0.3496, 0.7058], ["Zr", 0.6482, 0.0107, 0.7515], ["O", 0.726, 0.6488, 0.7095], ["O", 0.6397, 0.3202, 0.9589], ["Zr", 0.1297, 0.6857, 0.7995], ["O", 0.8405, 0.1711, 0.9612], ["O", 0.547, 0.0282, 0.6571], ["Lu", 0.5003, 0.8538, 0.6896], ["Zr", 0.8212, 0.0226, 0.8153], ["O", 0.3075, 0.9823, 0.9054], ["O", 0.1957, 0.0608, 0.7655], ["O", 0.9109, 0.0469, 0.71], ["O", 0.332, 0.6716, 0.9573], ["O", 0.1486, 0.7497, 0.7532], ["O", 0.1708, 0.8241, 0.9578], ["O", 0.9716, 0.7171, 0.7936], ["Lu", 0.4233, 0.4673, 0.8254], ["O", 0.479, 0.6532, 0.8523], ["O", 0.328, 0.1643, 0.9593], ["O", 0.5694, 0.2727, 0.8964], ["O", 0.3333, 0.6694, 0.6611], ["Zr", 0.9339, 0.6909, 0.7444], ["O", 0.1682, 0.3336, 0.9594], ["Lu", 0.6903, 0.2496, 0.8148], ["O", 0.7742, 0.2256, 0.7567], ["Zr", 0.7159, 0.2066, 0.6787], ["Zr", 0.1752, 0.2829, 0.8823], ["O", 0.1494, 0.6703, 0.8437], ["O", 0.6299, 0.06, 0.7097], ["O", 0.0248, 0.8314, 0.9105], ["Zr", 0.8156, 0.8521, 0.6901], ["O", 0.0184, 0.5155, 0.6542], ["O", 0.4233, 0.8529, 0.8568], ["O", 0.2275, 0.4503, 0.8423], ["Zr", 0.1939, 0.9916, 0.6817], ["O", 0.9997, 0.8763, 0.7203], ["O", 0.4739, 0.1292, 0.8336], ["O", 0.7781, 0.349, 0.8556], ["O", 0.1527, 0.545, 0.7203], ["O", 0.4869, 0.9844, 0.9583], ["O", 0.8913, 0.6662, 0.8575], ["O", 0.0322, 0.3561, 0.8967], ["O", 0.8603, 0.5031, 0.9099], ["O", 0.9426, 0.6201, 0.7009], ["O", 0.7687, 0.137, 0.9054], ["O", 0.4196, 0.6186, 0.7173], ["Zr", 0.1221, 0.6532, 0.6839], ["O", 0.1181, 0.5052, 0.7804], ["Lu", 0.1634, 0.4823, 0.9352], ["O", 0.7939, 0.9763, 0.7717], ["O", 0.6192, 0.0175, 0.7986], ["Lu", 0.7954, 0.3002, 0.935], ["Lu", 0.9874, 0.0293, 0.7526], ["O", 0.6789, 0.8386, 0.9596], ["Zr", 0.8701, 0.237, 0.8691], ["O", 0.8304, 0.701, 0.6558], ["Lu", 0.7813, 0.6612, 0.8158], ["Zr", 0.1599, 0.0375, 0.931], ["Zr", 0.7173, 0.482, 0.8781], ["Lu", 0.0994, 0.3137, 0.8067], ["O", 0.5986, 0.5177, 0.9077], ["O", 0.0067, 0.993, 0.9603], ["O", 0.168, 0.3469, 0.6529], ["Zr", 0.9757, 0.6642, 0.9381], ["O", 0.9898, 0.4941, 0.9587], ["O", 0.9191, 0.2974, 0.7025], ["O", 0.0246, 0.0633, 0.8042], ["O", 0.4366, 0.8548, 0.7432], ["O", 0.5301, 0.4927, 0.6595], ["O", 0.3117, 0.1335, 0.6548], ["Zr", 0.0892, 0.7825, 0.8727], ["Lu", 0.8433, 0.0122, 0.9334], ["Zr", 0.2959, 0.6312, 0.8694], ["O", 0.2087, 0.2996, 0.7058], ["O", 0.7141, 0.0406, 0.8512], ["Zr", 0.6188, 0.8439, 0.8688], ["O", 0.0689, 0.2566, 0.7581], ["O", 0.0142, 0.1872, 0.8518], ["Zr", 0.2168, 0.0876, 0.8118], ["O", 0.745, 0.8289, 0.8321], ["O", 0.1473, 0.8201, 0.6551], ["O", 0.2623, 0.9263, 0.7987], ["O", 0.0492, 0.1063, 0.9076], ["O", 0.6162, 0.4957, 0.8415], ["Lu", 0.3461, 0.4825, 0.6793], ["O", 0.7254, 0.8353, 0.9018], ["Zr", 0.4913, 0.3399, 0.9352], ["O", 0.1749, 0.6856, 0.9025], ["O", 0.5024, 0.1201, 0.7594], ["O", 0.6783, 0.4031, 0.7912], ["Zr", 0.6509, 0.3294, 0.7503]]}, "structure_after_r2scan": {"lattice_angstrom": [[9.567, 5.524, 0.0], [-9.567, 5.524, 0.0], [0.0, 0.0, 45.529]], "sites_fractional": [["Ga", 0.0023, 0.5021, 0.615], ["Ga", 0.1677, 0.8333, 0.6148], ["Ga", 0.0038, 0.0037, 0.6182], ["Ga", 0.1679, 0.3363, 0.6131], ["Ga", 0.3339, 0.6698, 0.6186], ["Ga", 0.3341, 0.1656, 0.6158], ["Ga", 0.5078, 0.5008, 0.6179], ["Ga", 0.667, 0.8353, 0.619], ["Ga", 0.5055, 0.0053, 0.6173], ["Ga", 0.6717, 0.3373, 0.6119], ["Ga", 0.838, 0.6773, 0.6156], ["Ga", 0.8369, 0.1683, 0.6136], ["N", 0.1712, 0.6686, 0.6017], ["N", 0.3373, 0.0, 0.6021], ["N", 0.1673, 0.1672, 0.6018], ["N", 0.341, 0.5057, 0.6036], ["N", 0.5016, 0.835, 0.6038], ["N", 0.5003, 0.3336, 0.602], ["N", 0.667, 0.6703, 0.6027], ["N", 0.835, 0.998, 0.603], ["N", 0.6701, 0.1685, 0.6007], ["N", 0.8386, 0.5099, 0.6013], ["N", 0.004, 0.8406, 0.6019], ["N", 0.0011, 0.3362, 0.6003], ["Ga", 0.1681, 0.6671, 0.5592], ["Ga", 0.3344, 0.9999, 0.5594], ["Ga", 0.1661, 0.1656, 0.5592], ["Ga", 0.3356, 0.5022, 0.5599], ["Ga", 0.5002, 0.8333, 0.5604], ["Ga", 0.499, 0.3335, 0.5591], ["Ga", 0.6663, 0.6674, 0.5598], ["Ga", 0.8335, 0.9985, 0.5598], ["Ga", 0.6665, 0.1658, 0.5585], ["Ga", 0.835, 0.5024, 0.5587], ["Ga", 0.0005, 0.8347, 0.5592], ["Ga", 0.9999, 0.3339, 0.5583], ["N", 0.0, 0.5, 0.5452], ["N", 0.1667, 0.8333, 0.5452], ["N", 0.0, 0.0, 0.5452], ["N", 0.1667, 0.3333, 0.5452], ["N", 0.3333, 0.6667, 0.5452], ["N", 0.3333, 0.1667, 0.5452], ["N", 0.5, 0.5, 0.5452], ["N", 0.6667, 0.8333, 0.5452], ["N", 0.5, 0.0, 0.5452], ["N", 0.6667, 0.3333, 0.5452], ["N", 0.8333, 0.6667, 0.5452], ["N", 0.8333, 0.1667, 0.5452], ["Ga", 0.0, 0.5, 0.5022], ["Ga", 0.1667, 0.8333, 0.5022], ["Ga", 0.0, 0.0, 0.5022], ["Ga", 0.1667, 0.3333, 0.5022], ["Ga", 0.3333, 0.6667, 0.5022], ["Ga", 0.3333, 0.1667, 0.5022], ["Ga", 0.5, 0.5, 0.5022], ["Ga", 0.6667, 0.8333, 0.5022], ["Ga", 0.5, 0.0, 0.5022], ["Ga", 0.6667, 0.3333, 0.5022], ["Ga", 0.8333, 0.6667, 0.5022], ["Ga", 0.8333, 0.1667, 0.5022], ["N", 0.1667, 0.6667, 0.4881], ["N", 0.3333, 1.0, 0.4881], ["N", 0.1667, 0.1667, 0.4881], ["N", 0.3333, 0.5, 0.4881], ["N", 0.5, 0.8333, 0.4881], ["N", 0.5, 0.3333, 0.4881], ["N", 0.6667, 0.6667, 0.4881], ["N", 0.8333, 1.0, 0.4881], ["N", 0.6667, 0.1667, 0.4881], ["N", 0.8333, 0.5, 0.4881], ["N", 0.0, 0.8333, 0.4881], ["N", 1.0, 0.3333, 0.4881], ["Ga", 0.1667, 0.6667, 0.4451], ["Ga", 0.3333, 1.0, 0.4451], ["Ga", 0.1667, 0.1667, 0.4451], ["Ga", 0.3333, 0.5, 0.4451], ["Ga", 0.5, 0.8333, 0.4451], ["Ga", 0.5, 0.3333, 0.4451], ["Ga", 0.6667, 0.6667, 0.4451], ["Ga", 0.8333, 1.0, 0.4451], ["Ga", 0.6667, 0.1667, 0.4451], ["Ga", 0.8333, 0.5, 0.4451], ["Ga", 0.0, 0.8333, 0.4451], ["Ga", 1.0, 0.3333, 0.4451], ["N", 0.0, 0.5, 0.4311], ["N", 0.1667, 0.8333, 0.4311], ["N", 0.0, 0.0, 0.4311], ["N", 0.1667, 0.3333, 0.4311], ["N", 0.3333, 0.6667, 0.4311], ["N", 0.3333, 0.1667, 0.4311], ["N", 0.5, 0.5, 0.4311], ["N", 0.6667, 0.8333, 0.4311], ["N", 0.5, 0.0, 0.4311], ["N", 0.6667, 0.3333, 0.4311], ["N", 0.8333, 0.6667, 0.4311], ["N", 0.8333, 0.1667, 0.4311], ["Ga", 0.0, 0.5, 0.3881], ["Ga", 0.1667, 0.8333, 0.3881], ["Ga", 0.0, 0.0, 0.3881], ["Ga", 0.1667, 0.3333, 0.3881], ["Ga", 0.3333, 0.6667, 0.3881], ["Ga", 0.3333, 0.1667, 0.3881], ["Ga", 0.5, 0.5, 0.3881], ["Ga", 0.6667, 0.8333, 0.3881], ["Ga", 0.5, 0.0, 0.3881], ["Ga", 0.6667, 0.3333, 0.3881], ["Ga", 0.8333, 0.6667, 0.3881], ["Ga", 0.8333, 0.1667, 0.3881], ["N", 0.1667, 0.6667, 0.374], ["N", 0.3333, 1.0, 0.374], ["N", 0.1667, 0.1667, 0.374], ["N", 0.3333, 0.5, 0.374], ["N", 0.5, 0.8333, 0.374], ["N", 0.5, 0.3333, 0.374], ["N", 0.6667, 0.6667, 0.374], ["N", 0.8333, 1.0, 0.374], ["N", 0.6667, 0.1667, 0.374], ["N", 0.8333, 0.5, 0.374], ["N", 0.0, 0.8333, 0.374], ["N", 1.0, 0.3333, 0.374], ["H", 0.3333, 1.0, 0.3516], ["H", 0.1667, 0.1667, 0.3516], ["H", 0.3333, 0.5, 0.3516], ["H", 0.5, 0.8333, 0.3516], ["H", 0.6667, 0.6667, 0.3516], ["H", 0.6667, 0.1667, 0.3516], ["H", 0.8333, 0.5, 0.3516], ["H", 0.0, 0.8333, 0.3516], ["H", 1.0, 0.3333, 0.3516], ["Ga", 0.9952, 0.4948, 0.0009], ["Ga", 0.1659, 0.8315, 0.9999], ["Ga", 0.9981, 0.9972, 0.001], ["Ga", 0.1641, 0.3294, 0.9993], ["Ga", 0.3318, 0.6654, 0.9991], ["Ga", 0.3284, 0.1627, 0.0005], ["Ga", 0.495, 0.4976, 0.0012], ["Ga", 0.6653, 0.8322, 0.9998], ["Ga", 0.4986, 0.9978, 0.9989], ["Ga", 0.6596, 0.3297, 0.0004], ["Ga", 0.8283, 0.6645, 0.0018], ["Ga", 0.8329, 0.1651, 0.0011], ["N", 0.1638, 0.6636, 0.0135], ["N", 0.3316, 0.9975, 0.0138], ["N", 0.1641, 0.1641, 0.0146], ["N", 0.3299, 0.4995, 0.0141], ["N", 0.4976, 0.8313, 0.0137], ["N", 0.4949, 0.3302, 0.0144], ["N", 0.6623, 0.6644, 0.0146], ["N", 0.8319, 0.9975, 0.0145], ["N", 0.6632, 0.1645, 0.0138], ["N", 0.8283, 0.4952, 0.0142], ["N", 0.9995, 0.8306, 0.0144], ["N", 0.9988, 0.3321, 0.0147], ["Ga", 0.1667, 0.6664, 0.0567], ["Ga", 0.3334, 0.9997, 0.0567], ["Ga", 0.1665, 0.1668, 0.057], ["Ga", 0.3325, 0.5001, 0.0568], ["Ga", 0.4996, 0.8331, 0.0565], ["Ga", 0.4993, 0.3329, 0.0571], ["Ga", 0.6659, 0.6667, 0.0572], ["Ga", 0.8332, 0.9996, 0.0571], ["Ga", 0.6659, 0.1661, 0.0567], ["Ga", 0.8327, 0.499, 0.0571], ["Ga", 0.0006, 0.8334, 0.0571], ["Ga", 0.0004, 0.3333, 0.0571], ["N", 0.0, 0.5, 0.0711], ["N", 0.1667, 0.8333, 0.0711], ["N", 0.0, 0.0, 0.0711], ["N", 0.1667, 0.3333, 0.0711], ["N", 0.3333, 0.6667, 0.0711], ["N", 0.3333, 0.1667, 0.0711], ["N", 0.5, 0.5, 0.0711], ["N", 0.6667, 0.8333, 0.0711], ["N", 0.5, 0.0, 0.0711], ["N", 0.6667, 0.3333, 0.0711], ["N", 0.8333, 0.6667, 0.0711], ["N", 0.8333, 0.1667, 0.0711], ["Ga", 0.0, 0.5, 0.1141], ["Ga", 0.1667, 0.8333, 0.1141], ["Ga", 0.0, 0.0, 0.1141], ["Ga", 0.1667, 0.3333, 0.1141], ["Ga", 0.3333, 0.6667, 0.1141], ["Ga", 0.3333, 0.1667, 0.1141], ["Ga", 0.5, 0.5, 0.1141], ["Ga", 0.6667, 0.8333, 0.1141], ["Ga", 0.5, 0.0, 0.1141], ["Ga", 0.6667, 0.3333, 0.1141], ["Ga", 0.8333, 0.6667, 0.1141], ["Ga", 0.8333, 0.1667, 0.1141], ["N", 0.1667, 0.6667, 0.1281], ["N", 0.3333, 1.0, 0.1281], ["N", 0.1667, 0.1667, 0.1281], ["N", 0.3333, 0.5, 0.1281], ["N", 0.5, 0.8333, 0.1281], ["N", 0.5, 0.3333, 0.1281], ["N", 0.6667, 0.6667, 0.1281], ["N", 0.8333, 1.0, 0.1281], ["N", 0.6667, 0.1667, 0.1281], ["N", 0.8333, 0.5, 0.1281], ["N", 0.0, 0.8333, 0.1281], ["N", 1.0, 0.3333, 0.1281], ["Ga", 0.1667, 0.6667, 0.1711], ["Ga", 0.3333, 1.0, 0.1711], ["Ga", 0.1667, 0.1667, 0.1711], ["Ga", 0.3333, 0.5, 0.1711], ["Ga", 0.5, 0.8333, 0.1711], ["Ga", 0.5, 0.3333, 0.1711], ["Ga", 0.6667, 0.6667, 0.1711], ["Ga", 0.8333, 1.0, 0.1711], ["Ga", 0.6667, 0.1667, 0.1711], ["Ga", 0.8333, 0.5, 0.1711], ["Ga", 0.0, 0.8333, 0.1711], ["Ga", 1.0, 0.3333, 0.1711], ["N", 0.0, 0.5, 0.1852], ["N", 0.1667, 0.8333, 0.1852], ["N", 0.0, 0.0, 0.1852], ["N", 0.1667, 0.3333, 0.1852], ["N", 0.3333, 0.6667, 0.1852], ["N", 0.3333, 0.1667, 0.1852], ["N", 0.5, 0.5, 0.1852], ["N", 0.6667, 0.8333, 0.1852], ["N", 0.5, 0.0, 0.1852], ["N", 0.6667, 0.3333, 0.1852], ["N", 0.8333, 0.6667, 0.1852], ["N", 0.8333, 0.1667, 0.1852], ["Ga", 0.0, 0.5, 0.2282], ["Ga", 0.1667, 0.8333, 0.2282], ["Ga", 0.0, 0.0, 0.2282], ["Ga", 0.1667, 0.3333, 0.2282], ["Ga", 0.3333, 0.6667, 0.2282], ["Ga", 0.3333, 0.1667, 0.2282], ["Ga", 0.5, 0.5, 0.2282], ["Ga", 0.6667, 0.8333, 0.2282], ["Ga", 0.5, 0.0, 0.2282], ["Ga", 0.6667, 0.3333, 0.2282], ["Ga", 0.8333, 0.6667, 0.2282], ["Ga", 0.8333, 0.1667, 0.2282], ["N", 0.1667, 0.6667, 0.2422], ["N", 0.3333, 1.0, 0.2422], ["N", 0.1667, 0.1667, 0.2422], ["N", 0.3333, 0.5, 0.2422], ["N", 0.5, 0.8333, 0.2422], ["N", 0.5, 0.3333, 0.2422], ["N", 0.6667, 0.6667, 0.2422], ["N", 0.8333, 1.0, 0.2422], ["N", 0.6667, 0.1667, 0.2422], ["N", 0.8333, 0.5, 0.2422], ["N", 0.0, 0.8333, 0.2422], ["N", 1.0, 0.3333, 0.2422], ["H", 0.3333, 1.0, 0.2646], ["H", 0.1667, 0.1667, 0.2646], ["H", 0.3333, 0.5, 0.2646], ["H", 0.5, 0.8333, 0.2646], ["H", 0.6667, 0.6667, 0.2646], ["H", 0.6667, 0.1667, 0.2646], ["H", 0.8333, 0.5, 0.2646], ["H", 0.0, 0.8333, 0.2646], ["H", 1.0, 0.3333, 0.2646], ["O", 0.8603, 0.4844, 0.7503], ["O", 0.4498, 0.7686, 0.9048], ["O", 0.5065, 0.4147, 0.7397], ["O", 0.7524, 0.6943, 0.7673], ["Zr", 0.4185, 0.9262, 0.8184], ["O", 0.1762, 0.9661, 0.8523], ["Zr", 0.299, 0.6446, 0.7531], ["Zr", 0.5785, 0.6325, 0.7426], ["O", 0.8695, 0.236, 0.8151], ["O", 0.3271, 0.7412, 0.7954], ["O", 0.8315, 0.6597, 0.9619], ["O", 0.8478, 0.1728, 0.654], ["O", 0.4871, 0.4875, 0.9605], ["O", 0.2957, 0.2427, 0.8506], ["Zr", 0.724, 0.5148, 0.6787], ["O", 0.6566, 0.8346, 0.7212], ["Zr", 0.015, 0.2094, 0.6823], ["Zr", 0.9653, 0.3747, 0.7437], ["O", 0.6963, 0.3504, 0.6517], ["O", 0.3039, 0.2245, 0.9066], ["O", 0.6645, 0.8404, 0.6606], ["O", 0.0063, 0.0084, 0.6609], ["O", 0.2887, 0.1054, 0.7174], ["Lu", 0.548, 0.6677, 0.9304], ["Zr", 0.3469, 0.8438, 0.9319], ["O", 0.2774, 0.2886, 0.7957], ["O", 0.2893, 0.4834, 0.9], ["Zr", 0.3805, 0.1366, 0.8748], ["Lu", 0.2863, 0.2722, 0.7457], ["Zr", 0.2935, 0.961, 0.7453], ["O", 0.4218, 0.5752, 0.7737], ["O", 0.2662, 0.8678, 0.7029], ["O", 0.6782, 0.3435, 0.7057], ["Zr", 0.6348, 0.0121, 0.7519], ["O", 0.7195, 0.6443, 0.7102], ["O", 0.6355, 0.3178, 0.959], ["Zr", 0.1174, 0.6812, 0.7997], ["O", 0.833, 0.1672, 0.9612], ["O", 0.5412, 0.0254, 0.6571], ["Lu", 0.4976, 0.8494, 0.6895], ["Zr", 0.8054, 0.016, 0.815], ["O", 0.3027, 0.9801, 0.9055], ["O", 0.1816, 0.0574, 0.766], ["O", 0.9055, 0.0445, 0.7094], ["O", 0.3259, 0.6675, 0.9575], ["O", 0.137, 0.7462, 0.7538], ["O", 0.1661, 0.8219, 0.9581], ["O", 0.959, 0.7122, 0.7937], ["Lu", 0.4098, 0.4576, 0.8268], ["O", 0.4672, 0.6449, 0.8531], ["O", 0.3223, 0.1605, 0.9595], ["O", 0.5601, 0.2691, 0.8969], ["O", 0.3304, 0.6688, 0.6607], ["Zr", 0.9217, 0.6879, 0.7447], ["O", 0.1622, 0.3315, 0.9599], ["Lu", 0.6779, 0.2469, 0.8146], ["O", 0.76, 0.2256, 0.7582], ["Zr", 0.7068, 0.2028, 0.6788], ["Zr", 0.1631, 0.2779, 0.8829], ["O", 0.14, 0.6693, 0.8438], ["O", 0.6223, 0.0569, 0.7098], ["O", 0.0191, 0.8293, 0.9109], ["Zr", 0.8101, 0.848, 0.6899], ["O", 0.0181, 0.5127, 0.6546], ["O", 0.4127, 0.846, 0.8566], ["O", 0.2144, 0.446, 0.8428], ["Zr", 0.1874, 0.9909, 0.6813], ["O", 0.9876, 0.871, 0.7208], ["O", 0.4645, 0.1253, 0.8343], ["O", 0.7669, 0.3439, 0.8557], ["O", 0.1402, 0.5426, 0.721], ["O", 0.4793, 0.9778, 0.9588], ["O", 0.8808, 0.664, 0.8576], ["O", 0.0161, 0.3474, 0.8983], ["O", 0.8531, 0.5016, 0.9099], ["O", 0.9341, 0.6159, 0.7005], ["O", 0.7569, 0.1295, 0.9055], ["O", 0.4105, 0.6216, 0.7167], ["Zr", 0.1149, 0.6522, 0.6844], ["O", 0.1036, 0.5001, 0.7809], ["Lu", 0.1558, 0.4783, 0.9355], ["O", 0.7777, 0.9725, 0.7713], ["O", 0.6056, 0.0159, 0.799], ["Lu", 0.7912, 0.2974, 0.9345], ["Lu", 0.9723, 0.024, 0.7528], ["O", 0.6727, 0.8333, 0.9598], ["Zr", 0.8581, 0.2298, 0.8691], ["O", 0.8246, 0.6983, 0.656], ["Lu", 0.7686, 0.6558, 0.8157], ["Zr", 0.1531, 0.0348, 0.9311], ["Zr", 0.709, 0.4779, 0.8782], ["Lu", 0.0857, 0.3111, 0.8069], ["O", 0.5903, 0.5129, 0.9079], ["O", 0.0013, 0.9927, 0.9605], ["O", 0.1645, 0.3396, 0.6529], ["Zr", 0.9715, 0.661, 0.938], ["O", 0.9843, 0.491, 0.9589], ["O", 0.9075, 0.2923, 0.7032], ["O", 0.0084, 0.0563, 0.8049], ["O", 0.427, 0.8536, 0.7438], ["O", 0.5247, 0.4929, 0.6595], ["O", 0.3103, 0.134, 0.6551], ["Zr", 0.0782, 0.7791, 0.8727], ["Lu", 0.834, 0.0071, 0.9331], ["Zr", 0.2847, 0.6271, 0.8696], ["O", 0.1986, 0.3058, 0.7069], ["O", 0.7037, 0.034, 0.8517], ["Zr", 0.6077, 0.8369, 0.8688], ["O", 0.0521, 0.2506, 0.7586], ["O", 0.0046, 0.1841, 0.8525], ["Zr", 0.2009, 0.082, 0.8121], ["O", 0.7307, 0.8227, 0.8316], ["O", 0.1436, 0.8187, 0.655], ["O", 0.249, 0.9231, 0.7991], ["O", 0.0401, 0.1013, 0.9078], ["O", 0.6061, 0.4915, 0.8419], ["Lu", 0.34, 0.4817, 0.6792], ["O", 0.7157, 0.8299, 0.9017], ["Zr", 0.4846, 0.3351, 0.9353], ["O", 0.1656, 0.6812, 0.9031], ["O", 0.4885, 0.1193, 0.7591], ["O", 0.6633, 0.4016, 0.7912], ["Zr", 0.6361, 0.3282, 0.7502]]}, "definitions": "The barrier for holes is the channel's valence edge less the insulator's, and that for electrons is the insulator's conduction edge less the channel's. By our own rule, the glass's valence edge passes over one filled level for every 20 anions, which in oxides usually puts it 0.2 to 0.7 eV under the highest, and with nitrogen can put it further. Its conduction edge passes over up to as many empty levels that are spread over fewer than ten atoms.", "run_times": ["r²SCAN and HSE06 on the channel's crystal (4 atoms): 11 s on 16 vCPUs (Intel Xeon).", "melt, quench and vibrations of the glass with PET-MAD, 6 runs (97 atoms): 1,936 to 2,027 s each on 4 vCPUs (AMD EPYC).", "r²SCAN relaxation of the glass in the DFT code, 6 runs (97 atoms): 131 to 505 s each on 16 vCPUs (AMD EPYC, Intel Xeon).", "levels of the glass in the DFT code, once with HSE06 and twice with dielectric-dependent PBE0, 6 runs (97 atoms): 249 to 552 s each on 16 vCPUs (AMD EPYC, Intel Xeon).", "melt and quench of the insulator on the channel with PET-MAD, 10 runs (291 atoms): 719 to 1,577 s each on 16 vCPUs (AMD EPYC, Intel Xeon).", "r²SCAN relaxation of the stack in the DFT code, 10 runs (381 atoms): 461 to 874 s each on 16 vCPUs (AMD EPYC, Intel Xeon)."]}